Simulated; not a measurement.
{"formula": "LaMg3Pt2", "space_group": "Immm", "property": "relaxed structure and formation energy", "method": {"name": "r²SCAN", "program": "our DFT code", "known_error": "On alloys and other crystals with few anions or none in our tests, it missed measured formation enthalpies by 0.05 eV per atom and volumes by 1.5% on average. Its competing phases and elements may have used any of our builds. Put on one zero, their energies agreed within 0.13 meV per atom in nine of ten, but about one magnetic run in fifty ended in another state."}, "notes": ["A learned potential took the relaxation's first steps, and DFT finished it. No distortion of lower symmetry was looked for, except any that an order of spins or orbitals brings, so the crystal may be unstable against one.", "The values with spin–orbit coupling rest on a further run, with no atom moved. All the others leave it out. In our tests on six compounds, our DFT code and VASP differed by 0.01 eV per atom on average in the coupling's effect on the formation energy.", "The hull is built from a list of measured and predicted phases of these elements, in the same method. Most of those were relaxed by a learned potential and then loosely by DFT, which in a few left the potential's cell as it was.", "In our tests the cohesive energies of 22 transition metals missed by 0.4 eV per atom on average, and a compound carries its elements' errors in proportion.", "The states at the Fermi level are averaged over about 0.1 eV.", "A label such as Mg1 counts that element's sites, in the structure's order.", "The formation energy is relative to double hcp La, hcp Mg and fcc Pt.", "Our list of phases has no other structure of this formula, so none was compared."], "values": {"formation_energy_eV_per_atom": -0.775, "energy_above_hull_meV_per_atom": 88, "cohesive_energy_eV_per_atom": 4.18, "band_gap_eV": 0.0, "states_at_fermi_level_per_eV_per_atom": 0.4, "unenhanced_sommerfeld_coefficient_mJ_per_K2_per_mol_of_atoms": 0.95, "density_g_per_cm3": 7.7, "volume_Å3_per_atom": 21.62, "magnetic_order": "none", "formation_energy_with_spin_orbit_eV_per_atom": -0.752, "band_gap_with_spin_orbit_eV": 0.0, "states_at_fermi_level_with_spin_orbit_per_eV_per_atom": 0.41, "dimensions_of_bonding": 3, "is_polar": false, "nearest_neighbours_Å": {"Mg–Pt": 2.68, "La–Pt": 3.1}, "neighbours": {"La": "6 Pt (4 at 3.10 and 2 at 3.20 Å), 8 Mg (2 at 3.31, 4 at 3.56 and 2 at 3.69 Å) and 1 La at 3.71 Å", "Mg1": "4 Pt (2 at 2.69 and 2 at 2.96 Å) and 5 Mg (1 at 2.87 and 4 at 3.03 Å)", "Mg2": "3 Pt at 2.68 Å, 5 Mg (2 at 3.03, 2 at 3.39 and 1 at 3.44 Å) and 3 La (1 at 3.31 and 2 at 3.56 Å)", "Pt1": "4 Mg (2 at 2.68 and 2 at 2.69 Å), 1 Pt at 2.86 Å and 4 La at 3.10 Å", "Pt2": "6 Mg (4 at 2.68 and 2 at 2.96 Å) and 2 La at 3.20 Å"}, "lowest_mixture_of_other_formulas": [{"formula": "LaMg5Pt3", "space_group": "Pnma", "share_of_atoms": 0.75, "formation_energy_eV_per_atom": -0.831, "structure_is_by_analogy": true}, {"formula": "LaMgPt", "space_group": "P-62m", "share_of_atoms": 0.25, "formation_energy_eV_per_atom": -0.959, "structure_is_by_analogy": true}], "energy_above_that_mixture_meV_per_atom": 88}, "structure": {"cell": {"a": 4.05, "b": 9.25, "c": 13.853}, "sites": [["La", "4i", 0, 0, 0.1339], ["Mg", "4g", 0, 0.345, 0], ["Mg", "8l", 0, 0.1859, 0.3383], ["Pt", "4h", 0, 0.3456, 0.5], ["Pt", "4j", 0.5, 0, 0.3127]], "relaxed_in": "r²SCAN", "before_relaxation": {"source": "a calculated one from the Alexandria database", "space_group": "Immm", "cell": {"a": 4.076, "b": 9.296, "c": 13.871}, "sites": [["La", "4i", 0, 0, 0.1334], ["Mg", "4g", 0, 0.3455, 0], ["Mg", "8l", 0, 0.1883, 0.3369], ["Pt", "4h", 0, 0.3459, 0.5], ["Pt", "4j", 0.5, 0, 0.311]]}}, "notes_on_the_results": {"notes": ["No lower state came from starting with parallel spins."]}, "run_times": {"relaxation_and_ground_state": ["The learned potential PET-MAD, first guess at the structure, which DFT may not use (12 atoms): 15 s on 4 vCPUs (AMD EPYC).", "Our DFT code, r²SCAN single point, 4 runs (12 atoms): from 19 s (135 k-points, light settings) to 37 s (135 k-points, spin-polarised, light settings) on 4 vCPUs (Intel Xeon), summing to 1.9 min.", "Our DFT code, r²SCAN single point (12 atoms, 400 k-points): 13 s on 16 vCPUs (Intel Xeon).", "Our DFT code, r²SCAN relaxation (12 atoms, 135 k-points, 5 steps): 30 s on 16 vCPUs (Intel Xeon).", "Our DFT code, r²SCAN single point with band energies (12 atoms, 216 k-points, bands at 160 k-points): 11 s on 16 vCPUs (AMD EPYC).", "Our DFT code, r²SCAN single point with density of states (12 atoms, 135 k-points, 1,080-point k-mesh for the density of states): 18 s on 16 vCPUs (Intel Xeon).", "Our DFT code, r²SCAN+SOC single point with density of states (12 atoms, 135 k-points, 1,080-point k-mesh for the density of states): 87 s on 16 vCPUs (Intel Xeon).", "Together these used 51 vCPU-minutes."]}}